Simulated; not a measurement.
{"formula": "Be2Ge2As3P", "space_group": "C2", "property": "point defect", "of": {"defect": "As vacancy", "site": ["As", "2a", 0, 0.7696, 0]}, "method": {"name": "HSE06 supercell at one k-point, with the atoms held where r²SCAN left them after a search in PBEsol, and corrected for its size", "program": "VASP 6.6.1, with our DFT code for the band gap and the permittivities, and pydefect 0.10.1 for the correction", "known_error": "Seven anion vacancies' levels were 0.5 eV from measured ones on average."}, "structure": {"cell": {"a": 11.984, "b": 5.35, "c": 5.342, "beta": 116.46}, "sites": [["Be", "4c", 0.1216, 0, 0.8631], ["Ge", "4c", 0.1235, 0.4864, 0.379], ["As", "2a", 0, 0.7696, 0], ["As", "4c", 0.2501, 0.2428, 0.2199], ["P", "2b", 0, 0.2189, 0.5]], "relaxed_in": "r²SCAN", "starting_structure": "a calculated one from the Open Quantum Materials Database"}, "values": {"host_band_gap_eV": 1.33, "stable_charges": [1, 0, -1], "transition_levels": [{"charges": "+1/0", "above_valence_band_eV": 0.51, "below_conduction_band_eV": 0.82}, {"charges": "0/-1", "above_valence_band_eV": 0.82, "below_conduction_band_eV": 0.51}]}, "ground_state": {"method": "r²SCAN", "program": "our DFT code", "energy_above_hull_meV_per_atom": 3, "magnetic_order": "none"}, "notes_on_the_results": {"notes": ["Charges from +3 to −1 were calculated, in a supercell of 48 atoms whose images lie 10.0 Å apart. There, at one mean-value k-point, away from Γ, VASP relaxed 13 defect structures with PBEsol, and then, with r²SCAN, the best at each charge that the defect held. A relaxation stops, often at its first step in the second functional, once it is predicted to gain under 4 meV more in the first or 8 meV in the second, and that gain is counted. One that runs out of steps may have up to 50 meV left. The size correction (after Kumagai and Oba) uses a static permittivity of 11.7 to 12.0 by axis. Of two sites it is on the one that is lowest at a charge of +3, by 0.03 eV in PBEsol. Its other charges were started only there, and on another site its levels may differ.", "VASP then ran HSE06 on three of the defect's structures and on the perfect cell, with the atoms held. Those are the states that were stable in r²SCAN or might become so, and the hybrid hasn't tested any other charge. The valence-band top is the perfect cell's highest level, moved by r²SCAN's step from its k-point to the true top, and the gap of 1.3 eV is HSE06's by our DFT code.", "As the Fermi level rises through the gap, the defect's charge goes from +1 to 0, then −1. (+1/0) lies 0.51 eV above the valence-band top and 0.82 eV below the conduction-band bottom. (0/−1) lies 0.82 eV above the valence-band top and 0.51 eV below the conduction-band bottom.", "Counting from the valence-band top, the study from r²SCAN's energies, in the same gap, has (+1/0) at 0.47 eV; (0/−1) at 0.81 eV.", "At a charge of +1, its 2 nearest Be (at first 2.26 Å away) move about 0.35 Å outwards, and its 2 nearest Ge (at first 2.43 Å away) move about 0.25 Å inwards. At a charge of 0, with one unpaired electron and 64% of the atoms' spin on two Ge and two As, its 2 nearest Be (at first 2.26 Å away) move about 0.35 Å outwards, and its 2 nearest Ge (at first 2.43 Å away) move about 0.3 Å inwards. At a charge of −1, its 2 nearest Be (at first 2.26 Å away) move about 0.25 Å outwards, and its 2 nearest Ge (at first 2.43 Å away) move about 0.35 Å inwards.", "The remaining notes are on the crystal's structure and ground state.", "At its size, the gap in r²SCAN is typically 20 to 40% too narrow, by our tests, and can be under half the real one."]}, "run_times": {"this_property": ["Our DFT code, r²SCAN single point (8 atoms, 60 k-points): 11 s on 4 vCPUs (AMD EPYC).", "Our DFT code, HSE06 single point with band energies (8 atoms, 5×5×5 k-mesh, bands at 3 k-points): 99 s on 16 vCPUs (AMD EPYC).", "Our DFT code, r²SCAN single point with band energies (8 atoms, 135 k-points, bands at 4 k-points): 16 s on 4 vCPUs (AMD EPYC).", "Our DFT code, r²SCAN DFPT Γ-point phonons, permittivity and Born charges with their ground state (8 atoms, 128 k-points, 432-point k-mesh for the density and further k-points of its own for the field's response): 1.8 min on 16 vCPUs (AMD EPYC).", "pydefect, finite-size charge corrections, 14 runs: 1 to 4 s each on 4 vCPUs (AMD EPYC), summing to 34 s.", "Its runs, timed or not, include those on the perfect crystal, and the semilocal search for the defect's structures."]}}